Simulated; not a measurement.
{"formula": "TaBO4", "space_group": "I4_1/amd", "property": "Seebeck coefficient against doping and temperature", "of": {"carriers": "holes"}, "method": {"name": "Boltzmann equation at a constant relaxation time, on r²SCAN's bands with spin–orbit coupling", "program": "The DFT code and BoltzTraP2 26.3.1"}, "notes": ["BoltzTraP2 interpolated the bands from 171 k-points that symmetry leaves distinct, and misses further points near the edges by about 1 meV.", "Each mass is that of one parabolic band with as many holes and the same conductivity or Seebeck coefficient.", "The values without an axis are for grains of all orientations side by side.", "While one sign of carrier conducts, the coefficient depends on how the relaxation time changes with energy, and not on its length. The second set of values has scattering in proportion to the density of states, which in doped crystals missed measurements by more, nearly always falling short, and sometimes had the wrong sign.", "Doping only moves the Fermi level in the static crystal's bands, which is crude at 10²¹ per cm³. Phonon drag and polarons are left out, and whether the crystal can be so doped or so heated isn't calculated.", "The remaining notes are on the crystal's structure and ground state.", "In a wide-gap oxide of Ti, V, Nb, Ta, Mo or W, the gap in r²SCAN is typically 0 to 15% below the measured edge of absorption, by our tests."], "caution": "Some of these results are doubtful; see the notes after them.", "structure": {"origin_choice": 2, "cell": {"a": 6.223, "c": 5.481}, "sites": [["Ta", "4a", 0, 0.75, 0.125], ["B", "4b", 0, 0.25, 0.375], ["O", "16h", 0, 0.0715, 0.1997]], "relaxed_in": "r²SCAN", "starting_structure": "a measured one from the Crystallography Open Database"}, "values": {"net_doping_per_cm3": [1e+18, 1e+19, 1e+20, 1e+21], "seebeck_coefficient_microvolt_per_K": {"300 K": [635, 437, 242, 77], "600 K": [716, 518, 321, 140], "900 K": [771, 573, 376, 190]}, "seebeck_coefficient_with_scattering_by_density_of_states_microvolt_per_K": {"300 K": [601, 404, 212, 50], "600 K": [675, 476, 279, 94], "900 K": [717, 518, 321, 130]}, "seebeck_coefficient_by_axis_microvolt_per_K": {"a": {"300 K": [633, 435, 239, 72], "600 K": [708, 510, 313, 130], "900 K": [760, 562, 364, 178]}, "c": {"300 K": [649, 451, 258, 98], "600 K": [751, 553, 356, 176], "900 K": [812, 614, 417, 228]}}, "conductivity_over_relaxation_time_1e18_per_ohm_m_s": {"300 K": [0.014, 0.14, 1.4, 13], "600 K": [0.013, 0.13, 1.3, 12], "900 K": [0.012, 0.12, 1.2, 11]}, "conductivity_over_relaxation_time_by_axis_1e18_per_ohm_m_s": {"a": {"300 K": [0.018, 0.18, 1.8, 16], "600 K": [0.016, 0.16, 1.6, 15], "900 K": [0.014, 0.14, 1.4, 13]}, "c": {"300 K": [0.0061, 0.061, 0.61, 7.2], "600 K": [0.007, 0.07, 0.71, 7.9], "900 K": [0.0078, 0.078, 0.79, 8.4]}}, "fermi_level_below_the_valence_band_top_eV": {"300 K": [-0.13, -0.07, 0.0, 0.11], "600 K": [-0.31, -0.19, -0.07, 0.09], "900 K": [-0.51, -0.33, -0.15, 0.06]}, "conductivity_mass_in_electron_masses": {"300 K": [2.0, 2.0, 2.0, 2.2], "600 K": [2.2, 2.2, 2.2, 2.3], "900 K": [2.3, 2.3, 2.3, 2.5]}, "seebeck_mass_in_electron_masses": {"300 K": [3.0, 3.0, 2.9, 2.7], "600 K": [2.8, 2.8, 2.8, 2.8], "900 K": [2.9, 2.9, 2.9, 2.9]}, "highest_power_factor_over_relaxation_time_1e10_W_per_m_K2_s": {"300 K": 9.7, "600 K": 24, "900 K": 41}, "doping_at_that_power_factor_per_cm3": {"300 K": 3e+20, "600 K": 9e+20, "900 K": 1e+21}, "seebeck_coefficient_at_that_power_factor_microvolt_per_K": {"300 K": 153, "600 K": 145, "900 K": 190}, "gap_of_these_bands_eV": 4.04}, "ground_state": {"method": "r²SCAN", "program": "dft", "energy_above_hull_meV_per_atom": 0, "magnetic_order": "none"}, "notes_on_the_results": {"notes": ["The bands have a gap of 4.04 eV, against a gap of 4.04 eV without spin–orbit coupling.", "Within 0.3 eV of their top, the valence bands have maxima at a point near k = (0, 0, 0.19) (2 valleys). Here k is in the reciprocal axes of the conventional cell. Valleys with a barrier of under 15 meV between them count as one.", "The highest power factor is sought among the dopings of 10¹⁷ to 10²¹ per cm³ that give the coefficient the carriers' own sign, and leave the Fermi level within 0.5 eV of the gap. At 900 K it is still rising at one of those limits."], "on_the_method": {"known_error": "In our only tests with gaps over 1 eV in r²SCAN, on three oxides and TiCoSb, whose gaps reach 2.2 eV, it fell short of all 14 measured coefficients, typically by a third."}}, "run_times": {"this_property": ["r²SCAN+SOC single point with band energies, 2 runs (12 atoms, 5×5×5 k-mesh): 9 s (bands at 40 k-points) and 20 s (bands at 159 k-points) on 16 vCPUs (AMD EPYC).", "BoltzTraP2, band interpolation and Boltzmann transport (12 atoms, 11 bands, 171 irreducible k-points): 12 s on 4 vCPUs (Intel Xeon).", "BoltzTraP2, band interpolation and search for valleys (12 atoms, 11 bands, 171 irreducible k-points): 2 s on 4 vCPUs (Intel Xeon).", "Together these used 8.7 vCPU-minutes."]}}